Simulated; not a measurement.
{"formula": "V3Si", "space_group": "Pm-3n", "property": "phonon-limited electrical resistivity", "method": {"name": "An attempt at harmonic phonons and their coupling to each spin's electrons by linear response in PBEsol, without spin–orbit coupling", "program": "dft", "known_error": "It leaves out magnons and disorder of the spins, and in our tests it gave 0.24 to 0.79 times the measured resistivities of seven magnets that are ordered at 300 K, and Fe's current a polarisation of 21%, against 77% measured in a film (arXiv:2412.20531)."}, "notes": ["It's in PBEsol since the DFT code's linear response in r²SCAN doesn't take magnets."], "caution": "The crystal's structure or ground state is in some doubt; see the notes after the results.", "structure": {"cell": {"a": 4.677}, "sites": [["V", "6c", 0.25, 0, 0.5], ["Si", "2a", 0, 0, 0]], "relaxed_in": "r²SCAN", "starting_structure": "a measured one from the Crystallography Open Database"}, "values": {"resistivity_300K_microohm_cm": null}, "measured": ["The measured resistivity is about 70 μΩ cm, at room temperature (quoted by Sun et al., Proceedings of the National Academy of Sciences of the United States of America, 2024).", "A measured resistivity includes scattering by defects, and in a magnet by spins."], "ground_state": {"method": "r²SCAN", "program": "dft", "energy_above_hull_meV_per_atom": 0, "magnetic_order": "ferromagnetic", "kind_of_order_is_decided_in_this_method": false}, "notes_on_the_results": {"notes": ["No value is given. PBEsol loses its moments, so the response would be of another state than the ground state's. Either state may be the real one.", "The remaining notes are on the crystal's structure and ground state.", "The magnetic order is undecided, since the lowest states are too close to rank with confidence. DFT often gives a metal weak moments that the real one lacks, so this one's may not be real."]}, "run_times": {"this_property": ["PBEsol single point, 3 runs (8 atoms): from 5 s (5×5×5 k-mesh, spin-polarised) to 9 s (864 k-points, spin-polarised) on 4 vCPUs (AMD EPYC), summing to 20 s.", "PBEsol relaxation (8 atoms, 500 k-points, 5 steps): 9 s on 4 vCPUs (AMD EPYC).", "Together these used 1.9 vCPU-minutes."]}}